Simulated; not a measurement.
{"formula": "RbSbB2O6", "space_group": "Pmn2_1", "property": "band gap", "method": {"name": "HSE06, without phonons or spin–orbit coupling, but for the values that name the coupling", "program": "dft"}, "notes": ["The change that spin–orbit coupling makes to the gap is from HSE06 made self-consistent with it.", "Coordinates of k are in the reciprocal axes of the conventional cell."], "caution": "The crystal's structure or ground state is in some doubt; see the notes after the results.", "values": {"band_gap_eV": 4.84, "gap_type": "indirect", "valence_top_at": "zone-boundary point k = (0, 0.5, 0)", "conduction_bottom_at": "Γ", "least_direct_gap_eV": 5.27, "least_direct_gap_at": "Γ", "band_gap_with_spin_orbit_eV": 4.83, "least_direct_gap_with_spin_orbit_eV": 5.28}, "structure": {"cell": {"a": 7.381, "b": 3.837, "c": 9.429}, "sites": [["Rb", "2a", 0, 0.0619, 0], ["Sb", "2a", 0, 0.3762, 0.4045], ["B", "4b", 0.1698, 0.5181, 0.6858], ["O", "2a", 0, 0.5459, 0.7502], ["O", "2a", 0, 0.8769, 0.4064], ["O", "4b", 0.1852, 0.356, 0.2561], ["O", "4b", 0.1928, 0.3862, 0.5527]], "relaxed_in": "r²SCAN", "starting_structure": "a calculated one from the Materials Cloud three-dimensional crystals database, as copied in the data set Massive Atomic Diversity"}, "ground_state": {"method": "r²SCAN", "program": "dft", "energy_above_hull_meV_per_atom": 25, "band_gap_eV": 3.7, "band_gap_with_spin_orbit_eV": 3.7, "magnetic_order": "none"}, "notes_on_the_results": {"notes": ["The remaining notes are on the crystal's structure and ground state.", "The crystal lies 25 meV per atom above another structure of this formula, a measured one (COD 7224085) in space group Cc."], "on_the_method": {"known_error": "In our tests on crystals other than halides to which it gave 4 to 6 eV, HSE06 missed 14 measured band gaps by 0.4 eV on average, nearly always too narrow, and 28 edges of absorption by as much, either way."}}, "run_times": {"this_property": ["HSE06 single point with band energies, 2 runs (20 atoms): 30 s (20 k-points, bands at 2 k-points) and 39 s (30 k-points, bands at 5 k-points) on 16 vCPUs.", "HSE06+SOC single point with band energies (20 atoms, 20 k-points, bands at 2 k-points): 3.2 min on 16 vCPUs (AMD EPYC).", "Together these used 70 vCPU-minutes."]}}